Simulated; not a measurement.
{"material": "Pm-3m NiAl(110) on Im-3m Ta(110)", "family": "joints between two conductors", "design": {"substrate": "Ta", "film": "NiAl", "fit": 1}, "method": "One abrupt interface between two stoichiometric slabs in vacuum, at 0 K, with the film strained to the substrate. Indices are on the axes of each space group's standard setting. Each crystal was relaxed beforehand in r²SCAN+rVV10 in VASP. The learned potential PET-MAD ranked its faces and endings, and with D3 chose the arrangement, and but for magnetic metals and some other magnets set the film's thinning and inner displacements and each slab's far face, which DFT holds as they are. r²SCAN+rVV10 in our DFT code (PAW, 480 eV, dipole correction) relaxed up to 6 Å on each side of the interface, and the same atoms of each slab alone, for up to three pairs of endings. The values are those of the pair with the highest work of separation less the cost of its two cuts, which is the potential's less what the bare slabs gain in DFT.", "check_against_measurements": {"summary": "The works were compared with published values for 30 pairs. The 6 pairs of solid elements, whose values rest on estimated surface energies, were 0.27 J/m² off (root mean square), but the 24 of a metal on a carbide, nitride or boride, mostly measured as liquid drops and then raised by 28% (the median by which the solid metals' calculated surface energies exceed their liquids' measured surface tensions), were 1.3 J/m² too high on average, and their differences hardly beat predicting none (1.15 against 1.26 J/m²). The work functions of 41 faces, nearly all of elements, were 0.31 eV off, and 0.11 eV too low on average. Works between other compounds, and the distance, are unchecked. About a fifth of the library was added after this comparison: most of its magnets, ordered alloys and semimetals, every crystal of over 24 atoms, and those with Pr, Nd or a noble gas.", "properties": {"work of separation": {"bar": "missed, with an error in a change of 1.18 J/m², against a bar of 0.45 and 1.44 for predicting no change", "least_change_taken_as_resolved": "1.45 J/m²"}, "contact potential": {"bar": "missed, with an error in a change of 0.41 eV, against a bar of 0.30 and 0.82 for predicting no change", "least_change_taken_as_resolved": "0.45 eV"}}}, "warnings": ["Nothing tests how far the two crystals would react in time, or whether this interface could be grown. Other faces, endings or oxygen contents can give very different values."], "substrate": {"formula": "Ta", "space_group": "Im-3m", "lattice_lengths_A": [3.294, 3.294, 3.294], "face": "(110)", "cells_in_the_ending": 1, "outer_planes_before_relaxing": "Ta, Ta at 2.3 Å", "bare_work_function_eV": 4.96}, "film": {"formula": "NiAl", "space_group": "Pm-3m", "lattice_lengths_A": [2.857, 2.857, 2.857], "face": "(110)", "cells_in_the_ending": 1, "outer_planes_before_relaxing": "NiAl, NiAl at 2.0 Å", "on_the_relaxed_bare_face": "each element's outermost atom lies at a depth of 0.0 Å for Al and 0.2 Å for Ni", "note": "The lattice lengths are the unstrained crystal's, and the bare levels the strained film's.", "bare_work_function_eV": 4.88}, "fit": "2 cells of NiAl(110) on 3 of Ta(110), with [001] along [1-1-1], in 23.0 Å² and 39 atoms; the film is strained by −0.2% and −0.2% in the plane and +0.2% along its normal", "values": {"work_of_separation_J_per_m2": 4.33, "shortest_distance_across_A": 2.66, "contact_potential_eV": -0.08}, "standard_errors": {}, "definitions": {"work_of_separation_J_per_m2": "The energy to part the interface into two relaxed slabs, with the film still strained.", "shortest_distance_across_A": "The shortest distance between an atom of the substrate and one of the film.", "contact_potential_eV": "The film's work function less the substrate's, on the bare faces that join."}, "search": ["the learned potential PET-MAD, with D3's dispersion, relaxed 32 placings, and has a work of separation of 4.38 J/m² for this one", "NiAl ends, before relaxing and in one cell of its face, in NiAl, NiAl at 2.0 Å"], "other_endings": [], "bonding": "shortest distance across 2.66 Å (Ni–Ta, the film's atom first); contacts within 1.17 times their covalent radii and 0.7 Å of both atoms' shortest: Ni–Ta 17.4 per nm² at 2.66–2.71 Å, Al–Ta 26.1 per nm² at 2.76–3.02 Å", "structure": {"cell_A": [[2.853, 0.0, 0.0], [0.0, 8.069, 0.0], [0.0, 0.0, 35.84]], "symbols": "Ta Ta Ta Ta Ta Ta Ta Ta Ta Ta Ta Ta Ta Ta Ta Ni Al Ni Al Ni Al Ni Al Ni Al Ni Al Ni Al Ni Al Ni Al Ni Al Ni Al Ni Al", "substrate_atoms": 15, "positions_from_the_learned_potential_A": [[0.0, 8.07, 7.1], [0.95, 1.34, 9.31], [0.0, 0.0, 11.67], [0.95, 1.34, 14.05], [2.59, 8.01, 16.29], [1.9, 2.69, 7.1], [0.0, 4.03, 9.31], [1.9, 2.69, 11.67], [0.03, 4.04, 13.99], [2.17, 2.74, 16.29], [0.95, 5.38, 7.1], [1.9, 6.72, 9.31], [0.95, 5.38, 11.67], [1.88, 6.71, 13.99], [0.96, 5.37, 16.35], [2.39, 7.41, 28.6], [0.96, 1.36, 28.74], [2.38, 1.35, 26.62], [0.96, 7.41, 26.68], [2.39, 7.41, 24.65], [0.96, 1.36, 24.64], [2.38, 1.35, 22.63], [0.96, 7.41, 22.64], [2.4, 7.42, 20.63], [0.96, 1.35, 20.61], [2.38, 1.35, 18.59], [1.01, 7.37, 18.62], [2.39, 3.37, 28.6], [0.96, 5.39, 28.74], [2.38, 5.39, 26.62], [0.96, 3.37, 26.68], [2.39, 3.37, 24.65], [0.96, 5.39, 24.64], [2.38, 5.39, 22.63], [0.96, 3.37, 22.64], [2.37, 3.36, 20.63], [0.96, 5.39, 20.63], [2.39, 5.39, 18.62], [0.9, 3.41, 18.62]], "relaxed_positions_A": [[0.0, 8.07, 7.1], [0.95, 1.34, 9.31], [0.0, 0.0, 11.67], [0.95, 1.35, 13.99], [2.52, 8.0, 16.27], [1.9, 2.69, 7.1], [0.0, 4.03, 9.31], [1.9, 2.69, 11.67], [0.03, 4.06, 13.94], [2.24, 2.76, 16.27], [0.95, 5.38, 7.1], [1.9, 6.72, 9.31], [0.95, 5.38, 11.67], [1.88, 6.7, 13.94], [0.95, 5.38, 16.34], [2.38, 7.41, 28.63], [0.96, 1.35, 28.77], [2.38, 1.35, 26.65], [0.95, 7.4, 26.7], [2.38, 7.4, 24.68], [0.96, 1.35, 24.67], [2.38, 1.35, 22.65], [0.96, 7.4, 22.65], [2.39, 7.42, 20.62], [0.96, 1.35, 20.62], [2.38, 1.35, 18.57], [0.99, 7.37, 18.61], [2.38, 3.37, 28.63], [0.96, 5.39, 28.77], [2.38, 5.39, 26.65], [0.95, 3.37, 26.7], [2.38, 3.37, 24.68], [0.96, 5.39, 24.67], [2.38, 5.39, 22.64], [0.95, 3.37, 22.65], [2.37, 3.35, 20.62], [0.96, 5.39, 20.62], [2.38, 5.38, 18.58], [0.92, 3.4, 18.61]], "largest_force_eV_per_A": 0.027}, "run_times": ["structure search with the learned potential PET-MAD and D3 (39 atoms): 60 s on 16 vCPUs (AMD EPYC).", "r²SCAN+rVV10 relaxation of a slab in our DFT code, 3 runs (15 to 39 atoms): 19 to 44 s each on 16 vCPUs (AMD EPYC).", "r²SCAN+rVV10 single point of a slab in our DFT code, 3 runs (15 to 39 atoms): 11 to 217 s each on 16 vCPUs (Intel Xeon)."]}